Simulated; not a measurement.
{"formula": "USn2Se4", "space_group": "Pbam", "property": "effective masses", "method": {"name": "r²SCAN+rVV10 without spin–orbit coupling or phonons, as the bare bands' conductivity masses, averaged over each edge's carriers at 300 K", "program": "The DFT code and BoltzTraP2 26.3.1", "known_error": "We have no test on magnets or on f bands, whose masses depend strongly on the functional."}, "notes": ["A carrier's mass is the harmonic mean over directions.", "The distance to the next band is the least at one k-point, among the states within 0.1 eV of the edge.", "A density-of-states mass is that of one band with both spins which would hold as many carriers.", "The moments are held in their order, which a real crystal may have lost at 300 K. Another order, even of nearly the same energy, can halve or double a heavy mass.", "Values are capped at 50 mₑ. A heavier mass is only rough, and the interpolation's noise can make it far too light.", "In reality an actinide's 5f bands are much changed by spin–orbit coupling and by correlation, which are left out, so the figures for any edge that is made of them are only a rough guide.", "Coordinates of k are in the reciprocal axes of the conventional cell.", "The remaining notes are on the crystal's structure and ground state.", "A partly filled 5f shell has several states in r²SCAN, and a calculation can end in one that is up to 0.1 eV per atom above the lowest, with another gap and another ranking of the magnetic orders.", "The ground state's moments on uranium are the spins alone, without the orbital moments that spin–orbit coupling brings. The real moments on uranium, and their order, may be quite different, or they may vanish.", "r²SCAN puts the filled 5f levels of uranium too high and the empty ones too low, so the real gap may be much wider than r²SCAN's.", "With spin–orbit coupling a gap in r²SCAN+rVV10 is usually too narrow, so it needn't be nearer the real one than the gap without.", "r²SCAN+rVV10 can choose the wrong magnetic order, or give one to a crystal that really has none."], "caution": "Some of these results are doubtful; see the notes after them.", "structure": {"cell": {"a": 7.88, "b": 13.058, "c": 4.151}, "sites": [["U", "2a", 0, 0, 0], ["Sn", "4h", 0.1575, 0.3418, 0.5], ["Se", "4g", 0.1193, 0.7965, 0], ["Se", "4h", 0.2389, 0.0421, 0.5]], "relaxed_in": "r²SCAN+rVV10", "starting_structure": "a calculated one from the Alexandria database"}, "values": {"electron_mass_mₑ": 2.3, "electron_masses_by_direction_mₑ": {"along b": 1.6, "along c": 2.1, "along a": 4.3}, "electron_density_of_states_mass_mₑ": 1.5, "effective_density_of_conduction_states_at_300_K_per_cm3": 4.4e+19, "conduction_bottom_at": "zone-boundary point k = (0, 0, 0.5)", "distance_to_the_next_conduction_band_of_its_spin_eV": 0.1, "distance_to_the_conduction_bottom_of_the_other_spin_eV": 0.48, "hole_mass_mₑ": 2.2, "hole_masses_by_direction_mₑ": {"along c": 0.73, "along b": "over 50", "along a": "over 50"}, "hole_density_of_states_mass_mₑ": 4.4, "effective_density_of_valence_states_at_300_K_per_cm3": 2.3e+20, "valence_top_at": "Γ", "distance_to_the_next_valence_band_of_its_spin_eV": 0.0, "distance_to_the_valence_top_of_the_other_spin_eV": 0.34}, "ground_state": {"method": "r²SCAN+rVV10", "program": "dft", "energy_above_hull_meV_per_atom": 39, "magnetic_order": "ferromagnetic", "kind_of_order_is_decided_in_this_method": false}, "notes_on_the_results": {"notes": ["Those differ slightly, which adds to the error of any difference between the runs, and can by itself fail a check.", "Holes, whose edge lies at Γ: 0.73 mₑ along c, 56 along b and 97 along a, with a harmonic mean of 2.15. Their density-of-states mass, that of one band with both spins which would hold as many carriers as all their valleys do, is 4.37 mₑ. At the edge's own wavevector, the next band of its spin lies 0.04 eV lower. Among the states within 0.1 eV of the edge, that vertical distance falls to zero. The other spin's edge lies about 0.34 eV lower.", "HSE06 puts the conduction bottom at Γ, so the electrons' masses may differ from these.", "The gap of these bands, 0.52 eV, is well under HSE06's, 1.57, so their edges may be other states than the real ones, or have other shapes.", "The remaining notes are on the crystal's structure and ground state.", "The magnetic order is undecided, since the lowest states are too close to rank with confidence.", "The magnetic order is in doubt, since the runs that ranked the orders may have filled the orbitals differently."]}, "run_times": {"this_property": ["r²SCAN+rVV10 single point with band energies (14 atoms, 210 k-points, bands at 36 k-points, spin-polarised): 46 s on 16 vCPUs (Intel Xeon).", "r²SCAN+rVV10 single point with band energies, 7 runs (14 atoms, 210 k-points, spin-polarised): from 3.1 min (bands at 36 k-points) to 14 min (bands at 320 k-points) on 16 vCPUs (Intel Xeon), summing to 37 min.", "BoltzTraP2, band interpolation and Boltzmann transport (14 atoms, 12 bands, 409 irreducible k-points): 10 s on 4 vCPUs (AMD EPYC).", "Together these used 10 vCPU-hours."]}}